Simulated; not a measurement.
{"material": "P6₃/mmc Pr(0001) on P6₃/mmc Sm(0001)", "family": "joints between two conductors", "design": {"substrate": "Sm", "film": "Pr", "fit": 1}, "method": "One abrupt interface between two stoichiometric slabs in vacuum, at 0 K, with the film strained to the substrate. Indices are on the axes of each space group's standard setting. Each crystal was relaxed beforehand in r²SCAN+rVV10 in VASP. The learned potential PET-MAD ranked its faces and endings, and with D3 chose the arrangement, and but for magnetic metals and some other magnets set the film's thinning and inner displacements and each slab's far face, which DFT holds as they are. r²SCAN+rVV10 in our DFT code (PAW, 480 eV, dipole correction) relaxed up to 6 Å on each side of the interface, and the same atoms of each slab alone, for up to three pairs of endings. The values are those of the pair with the highest work of separation less the cost of its two cuts, which is the potential's less what the bare slabs gain in DFT.", "check_against_measurements": {"summary": "The works were compared with published values for 30 pairs. The 6 pairs of solid elements, whose values rest on estimated surface energies, were 0.27 J/m² off (root mean square), but the 24 of a metal on a carbide, nitride or boride, mostly measured as liquid drops and then raised by 28% (the median by which the solid metals' calculated surface energies exceed their liquids' measured surface tensions), were 1.3 J/m² too high on average, and their differences hardly beat predicting none (1.15 against 1.26 J/m²). The work functions of 41 faces, nearly all of elements, were 0.31 eV off, and 0.11 eV too low on average. Works between other compounds, and the distance, are unchecked. About a fifth of the library was added after this comparison: most of its magnets, ordered alloys and semimetals, every crystal of over 24 atoms, and those with Pr, Nd or a noble gas.", "properties": {"work of separation": {"bar": "missed, with an error in a change of 1.18 J/m², against a bar of 0.45 and 1.44 for predicting no change", "least_change_taken_as_resolved": "1.45 J/m²"}, "contact potential": {"bar": "missed, with an error in a change of 0.41 eV, against a bar of 0.30 and 0.82 for predicting no change", "least_change_taken_as_resolved": "0.45 eV"}}}, "known_limit": "Where our DFT code holds a lanthanide's 4f shell in the core, it uses pslibrary's PAW files with an added f projector. That projector was set by agreement with VASP, so a repeat in VASP isn't wholly independent.", "warnings": ["The 4f electrons of Pr and Sm are held in the core, as for a trivalent atom, by pslibrary's PAW files with an added f projector that was set by agreement with VASP.", "Nothing tests how far the two crystals would react in time, or whether this interface could be grown. Other faces, endings or oxygen contents can give very different values."], "substrate": {"formula": "Sm", "space_group": "P6_3/mmc", "lattice_lengths_A": [3.631, 3.631, 11.685], "face": "(0001)", "cells_in_the_ending": 1, "outer_planes_before_relaxing": "Sm, Sm at 2.9 Å", "bare_work_function_eV": 3.36}, "film": {"formula": "Pr", "space_group": "P6_3/mmc", "lattice_lengths_A": [3.727, 3.727, 11.948], "face": "(0001)", "cells_in_the_ending": 1, "outer_planes_before_relaxing": "Pr, Pr at 3.0 Å", "note": "The lattice lengths are the unstrained crystal's, and the bare levels the strained film's.", "bare_work_function_eV": 3.41}, "fit": "1 cell of Pr(0001) on 1 of Sm(0001), with [2-1-10] along [11-20], in 11.4 Å² and 8 atoms; the film is strained by −2.6% and −2.6% in the plane and +3.9% along its normal", "values": {"work_of_separation_J_per_m2": 2.16, "shortest_distance_across_A": 3.61, "contact_potential_eV": 0.05}, "standard_errors": {}, "definitions": {"work_of_separation_J_per_m2": "The energy to part the interface into two relaxed slabs, with the film still strained.", "shortest_distance_across_A": "The shortest distance between an atom of the substrate and one of the film.", "contact_potential_eV": "The film's work function less the substrate's, on the bare faces that join."}, "search": ["the learned potential PET-MAD, with D3's dispersion, relaxed 32 placings, and has a work of separation of 2.09 J/m² for this one", "Sm ends, before relaxing and in one cell of its face, in Sm, Sm at 2.9 Å", "Pr ends, before relaxing and in one cell of its face, in Pr, Pr at 3.0 Å", "the potential has no spin, and was given Y in place of Sm and La in place of Pr"], "other_endings": [], "bonding": "shortest distance across 3.61 Å (Pr–Sm, the film's atom first); contacts within 1.17 times their covalent radii and 0.7 Å of both atoms' shortest: Pr–Sm 26.3 per nm² at 3.61–3.70 Å", "structure": {"cell_A": [[3.631, 0.0, 0.0], [-1.816, 3.145, 0.0], [0.0, 0.0, 33.6]], "symbols": "Sm Sm Sm Sm Pr Pr Pr Pr", "substrate_atoms": 4, "positions_from_the_learned_potential_A": [[0.0, 2.09, 6.63], [0.01, 0.0, 9.41], [1.82, 1.05, 12.34], [-0.01, 0.02, 15.17], [2.16, 1.99, 26.97], [0.35, 3.03, 24.04], [0.0, 1.23, 20.91], [1.81, 1.21, 18.19]], "relaxed_positions_A": [[0.0, 2.09, 6.63], [0.01, 0.0, 9.41], [1.85, 0.98, 12.4], [0.05, -0.1, 15.31], [1.61, 3.05, 27.29], [-0.21, 4.1, 24.37], [-0.05, 1.98, 21.26], [1.81, 0.87, 18.3]], "largest_force_eV_per_A": 0.061}, "run_times": ["structure search with the learned potential PET-MAD and D3 (8 atoms): 71 s on 16 vCPUs (Intel Xeon).", "r²SCAN+rVV10 relaxation of a slab in our DFT code, 4 runs (4 to 8 atoms): 34 to 276 s each on 16 vCPUs (Intel Xeon).", "r²SCAN+rVV10 single point of a slab in our DFT code, 3 runs (4 to 8 atoms): 20 to 31 s each on 16 vCPUs (Intel Xeon)."]}